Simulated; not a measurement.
{"formula": "BP", "space_group": "F-43m", "property": "the electronic and static permittivities, Born charges and optical vibrations at Γ", "method": {"name": "the dielectric response, starting from the crystal as relaxed in PBE+D3", "program": "our DFT code", "run_in": "PBE+D3", "as_run": ["Our DFT code calculated the response to a field and the vibrations at Γ by perturbation theory in PBE+D3, for the relaxed crystal. The k-mesh may be coarse for the vibrations. It wasn't refined further, since a small error in their forces would change the static permittivity by under 4%."], "by_quantity": ["birefringence: PBE+D3, of the electrons alone, at long wavelengths; in size", "refractive index: PBE+D3, of the electrons alone, at long wavelengths"], "in_general": "Perturbation theory gives the electronic permittivity and, except in most magnets, the Born charges. Where it can't take the ground state's functional, another stands in. Harmonic vibrations give the ions' part. Against measurements, r²SCAN's electronic permittivity was typically 5% off (HSE06's 2%), at worst 31% high or 66% low, and the top frequency 3%. Across 120 crystals, r²SCAN's static permittivity was typically 4% off below 20, and 21% above. Our DFT code gives the electrons' response and force constants. A repeat uses VASP. Our own scripts take slopes where runs give only forces or Berry phases, impose symmetry and sum rules, find the modes, and apply Gonze and Lee's formulas."}, "caution": "Some of these results are doubtful; see the notes after them.", "values": {"electronic_permittivity": 9.15, "static_permittivity": 9.3, "refractive_index": 3.024, "birefringence": 0, "lowest_optical_vibration_at_Γ_in_cm⁻¹": 822, "highest_vibration_at_Γ_without_the_longitudinal_shift_in_cm⁻¹": 822, "highest_vibration_at_Γ_with_the_longitudinal_shift_in_cm⁻¹": 828}, "structure": {"cell": {"a": 4.508}, "sites": [["B", "4a", 0, 0, 0], ["P", "4c", 0.25, 0.25, 0.25]], "relaxed_in": "PBE+D3", "starting_structure": "a measured one from the Crystallography Open Database"}, "notes_on_the_results": {"notes": ["Our DFT code calculated the response to a field and the vibrations at Γ by perturbation theory in PBE+D3, for the relaxed crystal. The k-mesh may be coarse for the vibrations. It wasn't refined further, since a small error in their forces would change the static permittivity by under 4%.", "Electronic permittivity ε∞, with the ions held: 9.15. Well below the gap and above the vibrations, the mean gives a refractive index of 3.024.", "Born charges in e, as means over directions: B −0.58, P +0.58.", "Static permittivity, with the ions free and the cell held: 9.28. The ions' part comes from the vibration at 822 cm⁻¹, whose kinetic energy is 74% B and 26% P.", "Optical vibrations at Γ, without the longitudinal shift, in cm⁻¹: 822* (×3). Those marked * are infrared-active. With the field that a long polar wave brings, the highest frequency in any direction is 828 cm⁻¹."]}, "run_times": {"this_calculation": ["Our DFT code, PBE+D3 DFPT Γ-point phonons, permittivity and Born charges with their ground state (2 atoms, 7×7×7 k-mesh, 8×8×8 k-mesh for the field's response in a reduced basis): 4 s on 4 vCPUs (Intel Xeon)."]}}